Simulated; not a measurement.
{"formula": "TlAlGeS3", "space_group": "P2_1/m", "property": "point defect", "of": {"defect": "S vacancy", "site": ["S", "2e", 0.6422, 0.25, 0.3962]}, "method": {"name": "DD-RSH-CAM supercell at one k-point, with the atoms held where r²SCAN left them after a search in PBEsol, and corrected for its size", "program": "VASP 6.6.1, with our DFT code for the band gap and the permittivities, our DFT code for the step to the valence-band top, and pydefect 0.10.1 for the correction", "known_error": "Seven anion vacancies' levels were 0.2 eV from measured ones on average. Any check of this hybrid's levels against measurement, here or in the notes, used r²SCAN's step from the supercell's highest filled level to the valence-band top. None was repeated with the hybrid's own step, which is used here. That step is calculated in our DFT code, and is taken to be the same in VASP."}, "notes": ["Charges from +2 to 0 were calculated, in a supercell of 48 atoms whose images lie 10.5 Å apart. There, at one mean-value k-point, away from Γ, VASP relaxed nine defect structures with PBEsol, and then, with r²SCAN, the best at each charge that the defect held. A relaxation stops, often at its first step in the second functional, once it is predicted to gain under 4 meV more in the first or 8 meV in the second, and that gain is counted. One that runs out of steps may have up to 50 meV left. The size correction (after Kumagai and Oba) uses a static permittivity of 14 to 29 by axis. Of three sites it is on the one that is lowest at a charge of +2, by 0.19 and 0.33 eV in PBEsol. Its other charges were started only there, and on another site its levels may differ.", "The remaining notes are on the crystal's structure and ground state.", "With spin–orbit coupling a gap in r²SCAN is usually too narrow, so it needn't be nearer the real one than the gap without."], "caution": "Some of these results are doubtful; see the notes after them.", "values": {"host_band_gap_eV": 1.21, "stable_charges": [2, 1, 0], "further_charges_may_be_stable": true, "transition_levels": [{"charges": "+2/+1", "above_valence_band_eV": 0.44, "below_conduction_band_eV": 0.77}, {"charges": "+1/0", "above_valence_band_eV": 0.56, "below_conduction_band_eV": 0.65}]}, "structure": {"cell": {"a": 8.073, "b": 3.593, "c": 10.081, "beta": 110.19}, "sites": [["Tl", "2e", 0.2228, 0.25, 0.2556], ["Al", "2e", 0.6257, 0.25, 0.1481], ["Ge", "2e", 0.1456, 0.25, 0.5592], ["S", "2e", 0.152, 0.25, 0.7917], ["S", "2e", 0.5937, 0.25, 0.9055], ["S", "2e", 0.6422, 0.25, 0.3962]], "relaxed_in": "r²SCAN", "starting_structure": "a calculated one from the Open Quantum Materials Database"}, "ground_state": {"method": "r²SCAN", "program": "our DFT code", "energy_above_hull_meV_per_atom": 59, "magnetic_order": "none"}, "notes_on_the_results": {"notes": ["VASP then ran DD-RSH-CAM on three of the defect's structures and on the perfect cell, with the atoms held. Those are the states that were stable in r²SCAN or might become so, and the hybrid hasn't tested any other charge. The valence-band top is the perfect cell's highest level, moved by DD-RSH-CAM's own step from its k-point to the true top, and the gap of 1.2 eV is DD-RSH-CAM's by our DFT code. These values leave out spin–orbit coupling, which narrows the ground state's gap by 0.20 eV. The step from the perfect cell's highest filled level to the valence-band top is 0.23 eV, by two DD-RSH-CAM runs in our DFT code on r²SCAN's structures: the perfect supercell at its one k-point, and the crystal's own cell on a k-mesh. Having only one k-point shifts that level, usually downwards through the exact exchange, and counting the step from it cancels that error. DD-RSH-CAM's share of exact exchange falls from 100% at short range to 12% at long range, which is the inverse of the crystal's electronic permittivity, and is half way between at 0.4 Å.", "As the Fermi level rises through the gap, the defect's charge seems to go from +2 to +1, then 0. (+2/+1) lies 0.44 eV above the valence-band top and 0.77 eV below the conduction-band bottom. (+1/0) lies 0.56 eV above the valence-band top and 0.65 eV below the conduction-band bottom. No negative state was found to be stable in the gap.", "Counting from the valence-band top, the study from r²SCAN's energies, in HSE06's gap of 1.1 eV, has (+1/0) at 0.40 eV. That puts (+1/0) 0.71 eV below HSE06's conduction-band bottom.", "At a charge of +2, its 2 nearest Ge (at first 2.42 Å away) move about 0.05 Å inwards, and its nearest Al (at first 2.46 Å away) moves about 0.3 Å outwards. At a charge of +1, with one unpaired electron and 68% of the atoms' spin on three Ge and two S, its 2 nearest Ge (at first 2.42 Å away) move about 0.2 Å inwards, and its nearest Al (at first 2.46 Å away) moves about 0.3 Å outwards. At a charge of 0, its 2 nearest Ge (at first 2.42 Å away) move about 0.25 Å inwards, and its nearest Al (at first 2.46 Å away) moves about 0.25 Å outwards.", "No run was made at a negative charge, since the search stops where PBEsol shows no level of the defect's own for more electrons, so such a state isn't ruled out.", "The study in r²SCAN has these doubts, which the hybrid hasn't tested. A separate search, for the crystal's doping limits, found this defect lower, with a formation energy at the valence-band top of 2.38 eV at a charge of −1 and 3.12 eV at −2, though perhaps on another site. So a stable charge or a level may be missing or wrong here.", "The charge +1 is stable by only 0.06 eV, which is within this method's error, so it may not be stable at all.", "The remaining notes are on the crystal's structure and ground state.", "Without spin–orbit coupling, a narrow gap in r²SCAN of a compound of Sb, Te, Hg or Tl can be too wide as well as too narrow."]}, "run_times": {"this_property": ["Our DFT code, r²SCAN DFPT permittivity and Born charges with their ground state (12 atoms, 72 k-points, further k-points of its own for the field's response): 67 s on 16 vCPUs (Intel Xeon).", "Our DFT code, RPA@r²SCAN dielectric matrix at one q-point with its ground state (12 atoms, 3 k-points, 1,145 empty bands, 150 eV screening cutoff): 29 s on 16 vCPUs (Intel Xeon).", "Our DFT code, DD-RSH-CAM single point (12 atoms, 70 k-points): 3.5 min on 16 vCPUs (Intel Xeon).", "Our DFT code, DD-RSH-CAM's screened stand-in single point with band energies (12 atoms, 70 k-points, bands at 5 k-points): 4.3 min on 16 vCPUs (Intel Xeon).", "Our DFT code, r²SCAN single point, 2 runs (12 atoms): 10 s (40 k-points) and 19 s (144 k-points) on 4 vCPUs (Intel Xeon).", "Our DFT code, HSE06 single point with band energies (12 atoms, 70 k-points, bands at 5 k-points): 5.9 min on 16 vCPUs (Intel Xeon).", "Our DFT code, r²SCAN single point with band energies (12 atoms, 70 k-points, bands at 4 k-points): 11 s on 4 vCPUs (Intel Xeon).", "Our DFT code, r²SCAN DFPT Γ-point phonons, permittivity and Born charges with their ground state (12 atoms, 72 k-points, further k-points of its own for the field's response): 58 s on 16 vCPUs (AMD EPYC).", "Our DFT code, r²SCAN DFPT Γ-point phonons with their ground state (12 atoms, 336 k-points): 74 s on 16 vCPUs (Intel Xeon).", "pydefect, finite-size charge corrections, 10 runs: 2 to 3 s each on 4 vCPUs (AMD EPYC), summing to 23 s.", "Our DFT code, DD-RSH-CAM single point of the perfect supercell for the step to the valence-band top (48 atoms, 1 k-point): 9 s on 16 vCPUs (Intel Xeon).", "Our DFT code, DD-RSH-CAM single point with band edges for the step to the valence-band top (12 atoms, 84 k-points): 19 s on 16 vCPUs (Intel Xeon).", "Its runs, timed or not, include those on the perfect crystal, and the semilocal search for the defect's structures."]}}